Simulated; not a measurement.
{"formula": "Ba3Pd2Ga9", "space_group": "Immm", "property": "orbital make-up of the electronic states", "method": {"name": "r²SCAN, with Löwdin's projections of the states", "program": "our DFT code", "known_error": "In our tests on 61 crystals, our DFT code and VASP agreed within 0.05 eV on a centre and 1 point on a share nine times in ten, but another choice of orbitals often changes a share by 10 to 60% of itself, and typically moves a centre by 0.1 eV, or by 0.3 for an early metal's d and 0.7 for a metal's p."}, "notes": ["Our DFT code projects the states on free atoms' orbitals, made orthogonal by Löwdin's method, and our own script averages over energy, so counts and shares are approximate.", "A shell's centre is the mean energy of the middle 80% of its filled states, over all its element's atoms, and its marks are the means around their 10% and 90% points. Its count includes its share of the bonds, so a formally empty shell has one too.", "Energies are from the Fermi level, and states are counted down to −12 eV, or −17 for Ba 5p, Ga 4s and Ga 4p. A shell may have gaps between its marks, so its centre is a mean and needn't be a level. Weight in a distant band can pull a mark far out, and the centre too.", "Densities of states are of both spins, and are converged to about 5%, except beside narrow peaks and in dips. Those at the Fermi level are averaged over about 0.1 eV, so beside a steep edge they take in its tail.", "The rest of the states lies in shells that aren't named, such as most elements' outer s, or in no orbital, as between the atoms. Most metals' empty p shells aren't projected on, so their neighbours' counts and shares take in part of that weight.", "The empty d shell of Ba is projected on for the shares, and not for the counts.", "The d shell of Ba is wide enough to take in part of the neighbours' states, so its weight at the Fermi level can be too high.", "These states are calculated without spin–orbit coupling, which would split Ba 5p."], "values": {"filled_shells": {"Ba 5p": {"electrons_per_atom": 5.9, "centre_eV": -13.85, "lower_mark_eV": -14.7, "upper_mark_eV": -12.7}, "Pd 4d": {"electrons_per_atom": 9.3, "centre_eV": -3.44, "lower_mark_eV": -5.1, "upper_mark_eV": -2.1}, "Ga 4s": {"electrons_per_atom": 1.2, "centre_eV": -6.21, "lower_mark_eV": -9.2, "upper_mark_eV": -1.9}, "Ga 4p": {"electrons_per_atom": 2.3, "centre_eV": -3.07, "lower_mark_eV": -8.5, "upper_mark_eV": -0.6}}, "states_at_the_fermi_level_per_eV_per_atom": 0.38, "mean_states_per_eV_per_atom_in_ranges_from_the_fermi_level": {"−1.5 to 0 eV": 0.44, "−0.3 to 0 eV": 0.3, "0 to 0.3 eV": 0.38, "0 to 1.5 eV": 0.42}, "shares_at_the_fermi_level_percent": {"Ga 4p": 53, "Ba 5d": 27, "Pd 4d": 8, "Ga 4s": 6, "the rest": 5}, "states_at_the_fermi_level_per_eV_per_atom_of_its_element": {"Ba 5d": 0.48, "Pd 4d": 0.22, "Ga 4s": 0.034, "Ga 4p": 0.31}}, "structure": {"cell": {"a": 4.379, "b": 11.536, "c": 12.682}, "sites": [["Ba", "2a", 0, 0, 0], ["Ba", "4i", 0, 0, 0.298], ["Pd", "4h", 0, 0.2203, 0.5], ["Ga", "2d", 0.5, 0, 0.5], ["Ga", "8l", 0, 0.2959, 0.1125], ["Ga", "8l", 0, 0.3203, 0.3221]], "relaxed_in": "r²SCAN", "starting_structure": "a calculated one from the Alexandria database"}, "ground_state": {"method": "r²SCAN", "program": "our DFT code", "energy_above_hull_meV_per_atom": 74, "magnetic_order": "none"}, "notes_on_the_results": {"notes": ["Within 1.5 eV of the Fermi level the density of states, per eV and atom and averaged over about 0.1 eV, is highest (0.65) at the lower end of that range. Within 1.5 eV of the Fermi level it is lowest (0.28) at −0.15 eV."]}, "run_times": {"this_property": ["Our DFT code, r²SCAN single point with density of states, 2 runs (14 atoms, 9×9×9 k-mesh, 16×16×16 k-mesh for the density of states): 94 to 98 s each on 16 vCPUs (AMD EPYC).", "Of these, the runs added for the analysis of the shells (methods run: r²SCAN) used 25 vCPU-minutes.", "Of these, the runs added for the analysis of the Fermi level (methods run: r²SCAN) used 26 vCPU-minutes.", "A calculation may also rest on runs that weren't added for it."]}}